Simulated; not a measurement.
{"property": "capture of carriers at a defect's level", "host": "hafnon, HfSiO₄", "formula": "HfSiO4", "space_group": "I4_1/amd", "defect": "Bi on a site of Hf", "symbol": "Bi_Hf", "level": "(+1/0)", "series": ["Capture at the levels of Bi_Hf in hafnon, HfSiO₄", "Capture at the (+1/0) level of Bi_Hf in hafnon, HfSiO₄, alone and with a neighbouring defect", "Capture at the (+1/0) level of defects on a site of Hf in hafnon, HfSiO₄", "Capture at the (+1/0) level of Bi on a cation's site, in several hosts"], "method": "Every value is calculated by DFT, and not measured, in our plane-wave PAW DFT code. Each is under its method's name: the screened hybrid HSE06; DD-r²SCAN, which is r²SCAN with a share of 1/ε∞ = 0.269 of unscreened exact exchange; the middle-range hybrid HISS; or plain r²SCAN, whose gap is too narrow. The cell has 180 sites, on r²SCAN's lattice, with one mean-value k-point and smooth cutoffs centred on 510 eV (HSE06 and HISS) and 540 eV (DD-r²SCAN and r²SCAN). Each charge's start came from a search of many sites, shapes and spins in r²SCAN and HSE06. HSE06 relaxed those starts. To find two states that a downhill path joins, one charge's structure is then given the other charge and relaxed. Each method relaxed both states at those spins, and followed each along the line through the minima, with closed shells kept unpolarised. Lower electronic states were searched for at both minima's structures, and not at the other points. The points take a looser SCF tolerance than the default, which moved a test's energy by under 0.2 meV. Where the carrier leaves its orbital on the defect, the difference of the two curves is extended as a straight line. Levels have Kumagai and Oba's correction (Phys. Rev. B 89, 195205), and count from that method's own band edges. The ions beyond the cell are added, as a second vibration that a point charge displaces, to the relaxation energies, Huang–Rhys factors, light, barriers and cross-sections. Cross-sections follow Alkauskas, Yan and Van de Walle (Phys. Rev. B 90, 075202), on each method's anharmonic curves. All take HSE06's electron–phonon coupling with the bands within 26 meV of the edge, uncorrected for the cell's charge, and a point charge's Sommerfeld factor at HSE06's harmonic mean mass. That analysis is by our own code. There is no spin–orbit coupling, dispersion term, vibrational entropy or narrowing of the gap by vibrations.", "lab_check": {"result": "This kind missed most of the marks that were set before it was compared with measurements. Only its levels passed. The figures are HSE06's, mostly for Si, Ge and GaN, and no gate oxide or silicon nitride was checked.", "levels": "Passed in HSE06 and DD-r²SCAN, and missed in the other two. 55 of 57 were found, and missed by 0.13 eV on average (10% of the gap), and by up to 0.67. DD-r²SCAN's missed by 0.13, HISS's by 0.18 and r²SCAN's by 0.28. Differences within a host missed by 0.14 eV, which is 90% of their mean size, though those over 0.2 eV had the right sign in 93% of pairs. The only three in oxides (Ga₂O₃ and ZnO) were all about 0.4 eV too shallow (34 to 71% of their depth). HSE06's gaps of GaN and AlN are 8% too narrow, and the other hybrids' 5 to 16% too wide. Oxides' gaps may be further off.", "relaxation_energies": "Missed. 20 were too large by 0.17 eV on average (53% of the measured mean), as an offset and not a factor, and the other hybrids' were larger still. In GaN about 0.07 eV of that comes from how the measured ones are defined. Changes within a host were good to 28%, and those over 0.1 eV had the right sign in 96% of pairs. Ten phonon energies were 37% too low, largely as they leave out the ions beyond the cell.", "light": "Missed. All 16 energies were too low, by 0.45 eV on average (17%; DD-r²SCAN's missed by 12% and HISS's by 11%) and by up to 1.3 in ZnO, though changes over 0.2 eV within a host all had the right sign. Ten widths in GaN were within 11% on average, but their order was unreliable.", "cross_sections": "Missed badly. 30 of 44 got a value. The 16 that release under three times their relaxation energy were off by a median factor of 10, and by up to 10⁵. The other 14 were off by a median factor of about 6,000, and by up to 10¹⁰ or more, nearly all too low, as were all 7 at attractive centres.", "barriers": "Missed. The cross-sections' own had a value for only 11, which missed by 0.02 eV on average, or as much as their size. Of the 16 classical barriers on the curves, 8 were under 0.1 eV, and the rest were 0.12 to 2.3 eV. So a high barrier or a small cross-section here doesn't show that the real capture is slow."}, "known_error": "A random sample, of 69 levels of 25 defects, was repeated in HSE06 in a cell about twice as large, at one k-point. In gaps over 2 eV the levels moved by 0.3% of the gap on average, the relaxation energies by 1.5% of their mean and the barriers by 5% of theirs. In narrower gaps those were 1.3%, 7% and 27%, the last mostly in a few cases. Cross-sections typically moved under twofold, but at worst by over 10⁵ (in Ge). By the later, fuller set of those repeats, about one in nine distances between the minima, and one in seven Huang–Rhys factors, moved by 10% or more. Searching 26 crossings in all coordinates changed their barriers by about 20% of their mean, and lowered 5 by over 0.1 eV. In a small cell, VASP's HSE06 repeated 172 sums of the two relaxation energies to 0.3% of their mean in the wider gaps, and to 0.5% in the narrower. In one more it ended in another electronic state, and was 55% higher. A barrier that rests on an extended curve is rough. Searching 47 defects again, with three times the random moves, found a state that was over 0.1 eV lower at 5 of their 154 stable charges (3%), all in oxides.", "definitions": "Q is the mass-weighted distance along the straight line from the higher charge's minimum (x = 0) to the lower's (x = 1). A charge's relaxation energy is its energy at the other's structure above its own minimum. Its phonon energy is from the cell's curvature along Q about that minimum, and its Huang–Rhys factor counts the phonons in its relaxation. A barrier on the curves is the least classical energy at which the two states meet, with the carrier at its band's edge. Tunnelling or a crossing off the line can make a real activation energy far lower, and a repulsive centre's field adds to it. Marcus's is (released − λ)²/4λ, for the mean relaxation energy λ, where the two are within twofold. A capture is inverted if it releases more than the final charge's relaxation energy. Light's energies are vertical ones, between the level and that band's edge. They're given where they lie in the gap and both charges keep the carrier on the defect, and don't show that it glows. A width is at half height, for a Gaussian. It takes one vibration along the line for all those in the cell, and so is narrower than they would give wherever soft and stiff ones both take part. A cross-section is for direct capture by many phonons alone, into one final structure, and is the coefficient over √(3kT/m), with the density-of-states mass. It leaves out capture through excited or hydrogen-like states, other vibrations, Auger capture and light, so a real one can be far larger. The carrier is taken to be in its band, though many oxides trap holes by themselves. A host's atom between the sites, with an empty site beside it, has sometimes just swung aside by about 1 Å, with its bonds whole. A small v is a vacancy.", "band_gap_eV": {"HSE06": 7.24, "DD-r²SCAN": 8.59, "HISS": 8.21, "r²SCAN": 5.99}, "level_above_valence_band_eV": {"HSE06": 1.87, "DD-r²SCAN": 2.55, "HISS": 2.45, "r²SCAN": 1.12}, "distance_between_the_minima_u½Å": {"HSE06": 1.49, "DD-r²SCAN": 1.55, "HISS": 1.59, "r²SCAN": 1.4}, "longest_move_of_an_atom_Å": {"HSE06": 0.09, "DD-r²SCAN": 0.09, "HISS": 0.1, "r²SCAN": 0.08}, "part_of_each_relaxation_energy_from_ions_beyond_the_cell_eV": 0.31, "states": [{"charge": 1, "net_spin_μB": 0, "structure_in_HSE06": "One Bi lies on an 8-fold site of Hf, with 8 O at 2.12 to 2.26 Å.", "relaxation_energy_eV": {"HSE06": 1.0, "DD-r²SCAN": 1.08, "HISS": 1.14, "r²SCAN": 0.85}, "phonon_energy_meV": {"HSE06": 53, "DD-r²SCAN": 54, "HISS": 55, "r²SCAN": 51}, "Huang_Rhys_factor": {"HSE06": 16.0, "DD-r²SCAN": 18.0, "HISS": 18.0, "r²SCAN": 14.0}}, {"charge": 0, "net_spin_μB": 1, "structure_in_HSE06": "One Bi lies on an 8-fold site of Hf, with 8 O at 2.21 to 2.35 Å.", "relaxation_energy_eV": {"HSE06": 1.11, "DD-r²SCAN": 1.2, "HISS": 1.26, "r²SCAN": 0.98}, "phonon_energy_meV": {"HSE06": 53, "DD-r²SCAN": 54, "HISS": 54, "r²SCAN": 52}, "Huang_Rhys_factor": {"HSE06": 18.0, "DD-r²SCAN": 20.0, "HISS": 21.0, "r²SCAN": 16.0}}], "electron_capture": {"reaction": "Bi_Hf(+1) + e⁻ → Bi_Hf(0)", "centre": "attractive", "energy_released_eV": {"HSE06": 5.37, "DD-r²SCAN": 6.03, "HISS": 5.76, "r²SCAN": 4.88}, "barrier_on_the_curves_eV": {"HSE06": "over 2.5", "DD-r²SCAN": "over 2.5", "HISS": "over 2.5", "r²SCAN": "over 2.5"}, "Marcus's_barrier_eV": {"HSE06": "over 2.5", "DD-r²SCAN": "over 2.5", "HISS": "over 2.5", "r²SCAN": "over 2.5"}, "emitted_light_eV": {"HSE06": 4.26, "DD-r²SCAN": 4.83, "HISS": 4.5, "r²SCAN": 3.89}, "its_width_at_0_K_eV": {"HSE06": 0.65, "DD-r²SCAN": 0.68, "HISS": 0.7, "r²SCAN": 0.62}, "absorbed_light_that_frees_the_carrier_eV": {"HSE06": 6.37, "DD-r²SCAN": 7.12, "HISS": 6.89, "r²SCAN": 5.73}, "doubts_on_the_cross_section": "In HSE06 the capture releases over three times its relaxation energy, where one vibration gives far too little, and other routes usually take over. An attractive centre often captures much faster through its hydrogen-like states.", "direct_multiphonon_cross_section_at_300_K_cm²": {"HSE06": "under 1e-24", "DD-r²SCAN": "under 1e-24", "HISS": "under 1e-24", "r²SCAN": "under 1e-24"}, "in_HSE06": {"coupling_eV_per_u½Å": 0.0028, "coupling_taken_at": "Bi_Hf(0)", "Sommerfeld_factor_at_300_K": 23.0}}, "hole_capture": {"reaction": "Bi_Hf(0) + h⁺ → Bi_Hf(+1)", "centre": "neutral", "energy_released_eV": {"HSE06": 1.87, "DD-r²SCAN": 2.55, "HISS": 2.45, "r²SCAN": 1.12}, "barrier_on_the_curves_eV": {"r²SCAN": 0.02}, "Marcus's_barrier_eV": {"HSE06": 0.16, "DD-r²SCAN": 0.44, "HISS": 0.33, "r²SCAN": 0.01}, "emitted_light_eV": {"HSE06": 0.88, "DD-r²SCAN": 1.47, "HISS": 1.32, "r²SCAN": 0.26}, "its_width_at_0_K_eV": {"HSE06": 0.57, "DD-r²SCAN": 0.6, "HISS": 0.61}, "absorbed_light_that_frees_the_carrier_eV": {"HSE06": 2.98, "DD-r²SCAN": 3.75, "HISS": 3.71, "r²SCAN": 2.1}, "doubts_on_the_cross_section": "The coupling along the line is very weak, as it is where symmetry forbids it, so other vibrations, or a band just past the edge, may carry the capture. With the coupling at Bi_Hf(0) instead, HSE06 gives 5.7e-22 cm².", "direct_multiphonon_cross_section_at_300_K_cm²": {"HSE06": 6.1e-20, "DD-r²SCAN": 1.2e-22, "HISS": 1.2e-21, "r²SCAN": 2.7e-18}, "its_range_among_the_hybrids_in_decades": 2.7, "in_HSE06": {"coupling_eV_per_u½Å": 0.0006, "coupling_taken_at": "Bi_Hf(+1)", "Sommerfeld_factor_at_300_K": 1.0, "coefficient_at_300_K_cm³_per_s": 3.7e-13, "cross_section_cm²": {"150 K": 5.5e-20, "450 K": 9.1e-20}, "its_activation_energy_near_300_K_eV": 0.02}}, "agreement_between_methods": {"the_level_lies": {"in the gap's lower half": "HSE06, DD-r²SCAN, HISS and r²SCAN"}, "the_lower_barrier_on_the_curves_is": {"the hole's": "HSE06, DD-r²SCAN, HISS and r²SCAN"}, "the_electron's_capture_is": {"inverted": "HSE06, DD-r²SCAN, HISS and r²SCAN"}, "the_hole's_capture_is": {"inverted": "HSE06, DD-r²SCAN, HISS and r²SCAN"}, "range_of_λ_among_the_hybrids_as_percent_of_its_mean": 13}, "atoms_in_HSE06": {"orbital_that_takes_the_carrier": "By Löwdin's projections at x = 0.5 and one k-point, which can make like atoms differ, it has 35% on Bi1 (mostly s), 8% on O1 (mostly p), 8% on O3 (mostly p), 8% on O4 (mostly p), 8% on O2 (mostly p) and 5% on O5 (mostly p), and 1% on the half of the atoms that is furthest from the defect.", "bonds_and_near_distances_that_change_most_Å_from_+1_to_0": ["O5–Bi1 2.264 → 2.353", "O6–Bi1 2.264 → 2.353", "O7–Bi1 2.264 → 2.353", "O8–Bi1 2.265 → 2.353", "O1–Bi1 2.122 → 2.206", "O3–Bi1 2.122 → 2.206"], "columns": "atom | place at x = 0, in Å from the defect's middle | move to x = 1, in Å | moments at x = 0 and 1, in μB | Bader charges likewise", "nearest_atoms": ["Bi1 | 0.00 0.00 0.00 | 0.00 0.00 0.00 | 0.00 0.26 | 2.83 2.46", "O1 | 0.00 -2.09 -0.39 | 0.00 -0.09 0.01 | 0.00 0.10 | -1.43 -1.48", "O2 | 2.09 0.00 0.39 | 0.09 0.00 -0.01 | 0.00 0.10 | -1.43 -1.48", "O3 | 0.00 2.09 -0.39 | 0.00 0.09 0.01 | 0.00 0.10 | -1.43 -1.48", "O4 | -2.09 0.00 0.39 | -0.09 0.00 -0.01 | 0.00 0.10 | -1.43 -1.48", "O5 | 1.21 0.00 -1.91 | 0.04 0.00 -0.08 | 0.00 0.06 | -1.47 -1.51", "O6 | 0.00 1.21 1.91 | 0.00 0.04 0.08 | 0.00 0.06 | -1.47 -1.51", "O7 | 0.00 -1.21 1.91 | 0.00 -0.04 0.08 | 0.00 0.06 | -1.47 -1.51", "O8 | -1.21 0.00 -1.91 | -0.04 0.00 -0.08 | 0.00 0.06 | -1.47 -1.51"]}, "curves_in_HSE06": {"columns": "x | Q in u½Å | the cell's energy in eV above its own minimum, of Bi_Hf(+1) | of Bi_Hf(0). Brackets mark a point that the curve leaves out, as one charge's electrons are changing their state there or before it, and a dash one that wasn't obtained.", "points": ["-1.72 | -2.57 | 2.618 | 6.634", "-1.29 | -1.93 | 1.416 | 4.584", "-0.87 | -1.30 | 0.615 | 2.964", "-0.44 | -0.66 | 0.151 | 1.710", "0.00 | 0.00 | 0.000 | 0.801", "0.25 | 0.37 | 0.047 | 0.443", "0.50 | 0.75 | 0.181 | 0.194", "0.75 | 1.12 | 0.398 | 0.048", "1.00 | 1.49 | 0.690 | 0.000", "1.43 | 2.13 | 1.344 | 0.133", "1.91 | 2.86 | 2.282 | 0.587", "2.43 | 3.62 | (3.405) | 1.383", "2.99 | 4.47 | (4.655) | 2.567"]}, "host_crystal": {"primitive_cell_Å": ["3.2906 3.2906 2.9854", "-3.2906 -3.2906 2.9854", "3.2906 -3.2906 -2.9854"], "supercell_matrix": [[3, 1, 1], [-1, 0, 2], [-2, -3, -2]], "nearest_image_Å": 13.7, "means_over_directions_in_r²SCAN": {"optical_permittivity": 3.72, "static_permittivity": 11.6, "mean_longitudinal_optical_phonon_meV": 95}, "masses_of_one_band_and_valley_in_HSE06": {"electron": {"density_of_states": 6.1, "harmonic_mean": 2.6}, "hole": {"density_of_states": 3.6, "harmonic_mean": 2.3}}}, "run_times": ["HSE06 relaxation and search for lower electronic states in our DFT code, 3 runs (180 atoms): 28 to 35 s each on one H100.", "HSE06 in our DFT code: both charges' relaxations, the points of both curves, and the searches for lower electronic states (180 atoms): 9,454 s on 32 vCPUs (Intel Xeon Platinum 8488C).", "HSE06 relaxation of the perfect supercell, and band edges in the primitive cell, in our DFT code (180 atoms): 23 s on one H200.", "HSE06 electron–phonon couplings with the band edges in our DFT code (180 atoms): 270 s on one H100.", "DD-r²SCAN in our DFT code: both charges' relaxations, the points of both curves, and the searches for lower electronic states (180 atoms): 307 s on one H100.", "DD-r²SCAN relaxation of the perfect supercell, and band edges in the primitive cell, in our DFT code (180 atoms): 21 s on one H200.", "HISS in our DFT code: both charges' relaxations, the points of both curves, and the searches for lower electronic states (180 atoms): 327 s on one H100.", "HISS relaxation of the perfect supercell, and band edges in the primitive cell, in our DFT code (180 atoms): 57 s on one H200.", "r²SCAN in our DFT code: both charges' relaxations, the points of both curves, and the searches for lower electronic states (180 atoms): 1,441 s on 32 vCPUs (AMD EPYC 9755).", "r²SCAN relaxation of the perfect supercell, and band edges in the primitive cell, in our DFT code (180 atoms): 29 s on 32 vCPUs (AMD EPYC)."]}